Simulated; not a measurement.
{"formula": "ZnCo2O4", "space_group": "Fd-3m", "property": "electronic permittivity and Born charges", "method": {"name": "HSE06 perturbation theory, with the ions held, on the structure from r²SCAN+U (U = 2.3 eV on Co)", "program": "dft", "known_error": "In our tests of HSE06 on 19 crystals without moments, the electronic permittivity was typically 2% from the measured one, and at worst 35% too low."}, "notes": ["The indices and the reflectance, at normal incidence, hold well below the gap and above the vibrations, and the polarisability is by Clausius and Mossotti's relation.", "Tensors have x along a and y in the plane of a and b, and a Born tensor is that of the atom at its site's listed position, with a row for each direction of the field.", "The structure's stability wasn't tested in HSE06.", "The remaining notes are on the crystal's structure and ground state.", "In a compound of low-spin Fe, Co or Ni without moments, the gap in r²SCAN+U can be too wide as well as too narrow."], "values": {"electronic_permittivity": 5.26, "refractive_index": 2.29, "principal_refractive_indices": [2.294, 2.294, 2.294], "birefringence": 0.0, "reflectance_below_the_gap": 0.154, "electronic_polarisability_Å3_per_formula_unit": 9.2, "electronic_permittivity_tensor": [[5.26, 0, 0], [0, 5.26, 0], [0, 0, 5.26]], "born_charges_e": [{"site": "Zn", "mean": 2.29}, {"site": "Co", "mean": 2.48, "tensor": [[2.48, 0.69, 0.69], [0.69, 2.48, 0.69], [0.69, 0.69, 2.48]]}, {"site": "O", "mean": -1.81, "tensor": [[-1.81, 0.07, 0.07], [0.07, -1.81, 0.07], [0.07, 0.07, -1.81]]}]}, "structure": {"origin_choice": 2, "cell": {"a": 8.068}, "sites": [["Zn", "8a", 0.125, 0.125, 0.125], ["Co", "16d", 0.5, 0.5, 0.5], ["O", "32e", 0.2638, 0.2638, 0.2638]], "relaxed_in": "r²SCAN+U (U = 2.3 eV on Co)", "starting_structure": "a guess, made by putting other elements into another crystal's structure, and relaxing or resizing it with learned potentials"}, "ground_state": {"method": "r²SCAN+U", "program": "dft", "energy_above_hull_meV_per_atom": 0, "magnetic_order": "none"}, "notes_on_the_results": {"notes": ["The remaining notes are on the crystal's structure and ground state.", "The crystal's relaxation began in space group I4_1/amd with 14 atoms in the primitive cell, and ended within 0.03 Å of the higher symmetry of space group Fd-3m."]}, "run_times": {"this_property": ["HSE06 single point (14 atoms, 3×3×3 k-mesh): 9 s on 16 vCPUs (AMD EPYC).", "HSE06 DFPT permittivity and Born charges with their ground state (14 atoms, 3×3×3 k-mesh, further k-points of its own for the field's response): 36 s on 16 vCPUs (AMD EPYC).", "Together these used 12 vCPU-minutes."]}}